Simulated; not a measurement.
{"formula": "Nd3Ni13B2", "space_group": "P6/mmm", "property": "the elastic constants, and the bulk, shear and Young's moduli, in HSE06", "method": {"name": "small strains in HSE06, starting from the crystal as relaxed in HSE06", "program": "dft", "run_in": "HSE06", "in_general": "The crystal is relaxed in HSE06, with D3 dispersion if its ground state is in HSE06+D3 or has layers, chains or molecules, and strained slightly along each independent direction, in its magnetic order. Each cell's atoms are relaxed on a coarse k-mesh, and r²SCAN's change of stress on a fine one corrects for that, except in magnetic, correlated or nearly gapless insulators. The moduli are Hill's means at 0 K. The DFT code relaxes the crystal and each strained cell's atoms, and gives the stresses. Our own scripts combine them and fit the constants.", "caveats": ["Those differ slightly, which adds to the error of any difference between the runs, and can by itself fail a check.", "Our PAW files hold the 4f electrons of Nd in the core, as those of a trivalent ion, so its 4f moments and levels are left out unless a method treats that shell by name."]}, "caution": "Some of these results are doubtful; see the notes after them.", "values": {"bulk_modulus_in_HSE06_in_GPa": null, "shear_modulus_in_HSE06_in_GPa": null, "Young's_modulus_in_HSE06_in_GPa": null}, "structure": {"cell": {"a": 4.994, "c": 11.025}, "sites": [["Nd", "1a", 0, 0, 0], ["Nd", "2e", 0, 0, 0.3261], ["Ni", "3g", 0.5, 0, 0.5], ["Ni", "4h", "1/3", "2/3", 0.3138], ["Ni", "6i", 0.5, 0, 0.1286], ["B", "2c", "1/3", "2/3", 0]], "relaxed_in": "HSE06", "starting_structure": "a measured one from the Crystallography Open Database"}, "notes_on_the_results": {"notes": ["There are no reliable elastic constants in HSE06. A strained cell lies 16.0 meV per atom lower than it would if its stress were linear in the strain, so the stresses give no reliable elastic constants. That can happen where a strain lets an open shell's orbitals or spins settle into another state, or where the crystal is near an instability.", "A linear fit to the stresses all the same gives, in GPa, C₁₁ = 184, C₁₂ = 48.1, C₁₃ = 65.8, C₃₃ = 248, C₄₄ = 40.4 (atoms relaxed under strains of about 2%, x along a and y in the plane of a and b). Hill's mean of those gives a bulk modulus of 107 GPa and a shear modulus of 56.6 GPa. These numbers may be far off, and don't count as results."]}, "run_times": {"this_calculation": ["r²SCAN relaxation in a fixed cell for the elastic constants, 10 runs (36 atoms, 300 k-points, spin-polarised): from 3.3 min (5 steps) to 37 min (6 steps) on 16 vCPUs, summing to 2.9 h.", "HSE06 relaxation in a fixed cell for the elastic constants, 5 runs (36 atoms, 25 k-points, spin-polarised): from 31 min (5 steps) to 5.9 h (10 steps) on 32 vCPUs (AMD EPYC), summing to 10 h.", "r²SCAN single point for the elastic constants, 6 runs (36 atoms, 25 k-points, spin-polarised): 35 to 48 s each on 4 vCPUs (AMD EPYC), summing to 4.1 min.", "r²SCAN single point for the elastic constants, 4 runs (36 atoms, 25 k-points, spin-polarised): 26 to 81 s each on 16 vCPUs, summing to 3.4 min.", "r²SCAN single point for the elastic constants, 10 runs (36 atoms, 300 k-points, spin-polarised): 69 s to 16 min each on 16 vCPUs, summing to 64 min.", "Together these used 397 vCPU-hours."]}}